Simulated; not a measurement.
{"formula": "La2Y3Ru2", "space_group": "C2/m", "property": "electric field gradients and quadrupole couplings", "method": {"name": "r²SCAN", "program": "dft", "known_error": "In our tests on 74 crystals, 83 quadrupole couplings of various elements lay typically 10% from the measured ones, and within 25% four times in five, though small ones can be far off."}, "notes": ["The gradients are for atoms at rest. Vzz is the tensor's principal value of largest size. A coupling is the size of eQVzz/h, for the isotope's tabulated quadrupole moment Q (Stone, IAEA, INDC(NDS)-0833, 2021). A site's number counts its element's sites in the structure's order."], "caution": "Some of these results are doubtful; see the notes after them.", "structure": {"cell": {"a": 12.367, "b": 3.853, "c": 9.124, "beta": 115.32}, "sites": [["La", "4i", 0.3267, 0, 0.2031], ["Y", "2a", 0, 0, 0], ["Y", "4i", 0.1206, 0, 0.416], ["Ru", "4i", 0.3139, 0, 0.7633]], "relaxed_in": "r²SCAN", "starting_structure": "a calculated one from the Alexandria database"}, "values": {"sites": {"La": {"Vzz_1e21_V_per_m2": -7.84, "asymmetry": 0.38, "Vzz_axis": "at 73° to its shortest bond (to Ru)", "isotope": "139La", "quadrupole_coupling_size_MHz": 39.1, "highest_NQR_line_MHz": 8.25}, "Y1": {"Vzz_1e21_V_per_m2": 9.97, "asymmetry": 0.1}, "Y2": {"Vzz_1e21_V_per_m2": 3.12, "asymmetry": 0.58}, "Ru": {"Vzz_1e21_V_per_m2": -8.2, "asymmetry": 0.26, "isotope": "101Ru", "quadrupole_coupling_size_MHz": 91.2, "highest_NQR_line_MHz": 27.0}}}, "ground_state": {"method": "r²SCAN", "program": "dft", "energy_above_hull_meV_per_atom": 25, "magnetic_order": "none"}, "notes_on_the_results": {"notes": ["At Y1, Y2 and Ru, a coarser mesh of k-points may change the gradient by up to a quarter, or by 0.04 × 10²¹ V/m² where it is small."]}, "run_times": {"this_property": ["r²SCAN single point with electric field gradients, 2 runs (7 atoms): 17 s (960 k-points) and 28 s (2,100 k-points) on 16 vCPUs (AMD EPYC)."]}}